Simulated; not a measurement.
{"formula": "In4SbAs3", "space_group": "P-43m", "property": "quasiparticle band gap", "method": {"name": "G₀W₀ from HSE06, without phonons or spin–orbit coupling", "program": "dft", "known_error": "We have no test from so narrow a gap in HSE06, and in our tests on six crystals whose gaps in r²SCAN are too narrow to start from, G₀W₀ from HSE06 without spin–orbit coupling was 0.1 to 0.5 eV wider than the measured gap."}, "notes": ["Spin–orbit coupling on In and Sb can narrow the gap by tenths of an eV or more where their p or d states form a band edge, above all a degenerate one.", "The DFT code gives the quasiparticle levels, and our own scripts extrapolate them in plane waves and k-points and interpolate them onto a denser mesh of k-points."], "caution": "Some of these results are doubtful; see the notes after them.", "values": {"band_gap_eV": 0.2, "gap_type": "direct", "valence_top_at": "Γ", "conduction_bottom_at": "Γ", "least_direct_gap_eV": 0.2, "numerical_error_eV": 0.06, "quasiparticle_weight_at_valence_top": 0.74, "quasiparticle_weight_at_conduction_bottom": 0.76, "gap_between_the_same_states_in_HSE06_eV": 0.2, "gap_between_the_same_states_with_bare_exchange_eV": 4.2, "band_gap_with_spin_orbit_eV": null}, "structure": {"cell": {"a": 6.195}, "sites": [["In", "4e", 0.2582, 0.2582, 0.2582], ["Sb", "1a", 0, 0, 0], ["As", "3c", 0, 0.5, 0.5]], "relaxed_in": "r²SCAN+rVV10", "starting_structure": "an ordered model of a disordered alloy, made by putting other elements into a structure from the Materials Project or the Crystallography Open Database and relaxing it with the learned potential PET-OMat"}, "ground_state": {"method": "r²SCAN+rVV10", "program": "dft", "energy_above_hull_meV_per_atom": 18, "band_gap_eV": 0.0, "band_gap_with_spin_orbit_eV": 0.0, "magnetic_order": "none"}, "notes_on_the_results": {"notes": ["On 125 k-points, with the screening and the empty bands cut off at 100 eV, G₀W₀'s gap is an unconverged 0.28 eV. Extrapolating the mesh, from 54 and 125 points, changes that by 0.00 eV. Extrapolating the basis, by runs with harder PAW files and cutoffs of up to 260 eV on a coarser mesh, and by a remainder that is fitted to higher cutoffs in small cells, changes it by −0.08 eV. The numerical error is about ±0.06 eV, mostly from the basis.", "A gap as narrow as HSE06's screens too strongly, and one step of GW from it is unreliable.", "The gap with spin–orbit coupling isn't given. The coupling's effect is taken from r²SCAN's band edges, and without a hybrid the crystal has hardly any gap.", "The remaining notes are on the crystal's structure and ground state.", "The ground state's bands, in r²SCAN+rVV10, touch or overlap only slightly, and that functional can close a real gap."]}, "run_times": {"this_property": ["G₀W₀@HSE06 quasiparticle energies with their ground state, 4 runs (8 atoms): from 13 s (4 k-points, 656 bands, 105 eV screening cutoff) to 45 s (4 k-points, 2,338 bands, 260 eV screening cutoff) on 16 vCPUs (AMD EPYC), summing to 2.0 min.", "G₀W₀@HSE06 quasiparticle energies with their ground state (8 atoms, 5×5×5 k-mesh, 596 bands, 100 eV screening cutoff): 65 s on 60 vCPUs (Intel Xeon).", "G₀W₀@HSE06 quasiparticle energies with their ground state (8 atoms, 4 k-points, 596 bands, 100 eV screening cutoff): 38 s on 4 vCPUs (Intel Xeon).", "r²SCAN+rVV10 single point with band energies (8 atoms, 256 k-points, bands at 15 k-points): 15 s on 4 vCPUs (AMD EPYC).", "r²SCAN single point, 2 runs (8 atoms): 8 s (54 k-points) and 36 s (500 k-points) on 4 vCPUs (Intel Xeon).", "r²SCAN single point with band energies, 2 runs (8 atoms, 256 k-points): 11 s (bands at 2 k-points) and 19 s (bands at 44 k-points) on 4 vCPUs (Intel Xeon).", "r²SCAN single point with band energies (8 atoms, 256 k-points, bands at 140 k-points): 14 s on 16 vCPUs (AMD EPYC).", "Together these used 1.8 vCPU-hours."]}}